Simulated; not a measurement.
{"film": "amorphous In–Ga oxide (In:Ga = 1:5)", "defect": "one added H", "series": "Added H atoms in amorphous In–Ga oxide (In:Ga = 1:5), from site to site", "method": "Plane-wave PAW DFT in our DFT code, at the one k-point (¼, ¼, ¼) and at the film's own fixed lattice. r²SCAN found the structures, with the middle of a smooth cutoff at 330 eV in the searches and then at 540 eV. HSE06, DD-PBE0 and HISS are single points at those structures, at 510 eV. DD-PBE0 has 1/ε∞ = 0.298 of exact exchange, by the film's calculated ε∞, and HISS is a double range-separated hybrid. An even number of electrons was relaxed without spin, and then tested for a lower magnetic state in r²SCAN, but in the hybrids only at saddles with a narrow gap. \"HSE06, relaxed\" is no single point, but has each structure converged again in HSE06. At each charge DFT relaxed starting structures about the site, and for a full shell that stayed there a learned potential proposed more. The lowest form at the site was taken, which needn't be the lowest in the cell. Where hops were searched, it then settled, step by step, into any lower minimum that it reaches with its electrons kept, either over less than 0.2 eV or, if that minimum is no hop away, by a way no higher than its lowest hop. Values are for the settled form unless they say otherwise. H was searched throughout one sphere, of radius 3.5 Å about an O, so its forms lie at different places. At +1 it's a hydroxyl. At −1 it was searched as H⁻ on metal, and separately as a hydroxyl beside two electrons that metals trap within 4.2 Å of the H, and a level takes the lower of those in each method unless it says otherwise. That second search mostly began by drawing two metals together as the O between them made way. It had no learned potential, hops or settling, so how fast its form arises is unknown, and charge 0 wasn't started from it. A hop moves an O or H by over 1.5 Å to another site, or changes what an H is bonded to. It keeps any trapped electrons at every minimum and saddle on its way, and in r²SCAN has a barrier back of at least 0.15 eV. Its barrier is r²SCAN's highest saddle over the start, with no zero-point energy or correction for images. Where it has several, those within 0.1 eV of that one were tested too, and some lower ones, as where its prefactor is large. Its rate adds the waiting time over any of them that lengthens the wait by a quarter or more in some method. An untested one may still be the slowest. A rate is along that one way, and counts no time in any minimum but the start. A hop's end may fall further. A single hop may be undone, so these aren't the activation energies of diffusion. Climbing-image nudged elastic bands (NEBs) ran towards the likeliest neighbouring minima. A saddle was sought at each hump, and any that converged was relaxed down both sides, until saddles, or NEBs with no hump, joined the two ends, or a few rounds had run. The lowest hops found are given, with each sort of end in turn. Rates are from harmonic transition-state theory with quantum modes and no thermal expansion, times Skodje and Truhlar's tunnelling factor for a parabolic barrier. A prefactor is one saddle's rate divided by exp(−barrier/kT), so it includes the zero-point energy, which the barrier leaves out. Every method's rate has r²SCAN's prefactor, in which any other mode within 15 cm⁻¹ of zero counts as 15. The modes are the whole cell's, at the lower cutoff. Structures and charges are r²SCAN's. In, Ga and Zn count as bonded to O within 2.65, 2.35 and 2.5 Å, and to H within 2.45, 2.2 and 2.25. A bond to O is broken or made if it passes that by 0.15 Å on both sides. Coordinates are in Å from the O, the vacant site, the H or the middle of two H.", "film's_making": "The film is modelled by 8 cubic, periodic and stoichiometric cells of 180 atoms, with no surface and no hydrogen of their own. A learned potential cooled each from a melt, at 10 K/ps from 1,900 to 700 K, at no pressure. r²SCAN relaxed the cells to zero pressure, though a cube keeps a shear stress of about 1 GPa, and aged them: it put a vacancy (neutral, and +2) or a proton at each O, or a hydride beside each metal atom, relaxed, undid that and relaxed again, and kept any form that was over 0.04 eV lower with no O–O or metal–metal bond. A wider search can still find lower ones. A sputtered or ALD film isn't made so, and its structure may differ.", "known_errors": "At 34 sites r²SCAN's search was repeated with twice the effort and another seed. Of their 50 lowest barriers, 37 stayed within 0.05 eV. The rest moved by a median of 24%, and three several-fold, mostly as the defect began in another form. At the full cutoff and with opposite finite differences, 12 hops' r²SCAN prefactors moved by 0.08 of a decade (root mean square; 20%), but the harmonic approximation itself wasn't tested. Converged again in cells eight times as large, in r²SCAN at the lower cutoff, 61 barriers moved by 0.10 eV (root mean square; 12% of their mean), and most where the defect rearranges the film widely. Nine more had saddles whose filled level lay over r²SCAN's conduction edge or within 0.3 eV of it, and at least four of those ionised. Even with their electrons kept at the defect, the nine fell by 25% on average (17% in HSE06 at those structures), and two by over 75%. At the same structures, 31 r²SCAN barriers differed in VASP by 0.05 eV (root mean square; 6%). Against the RPA at the same structures, 36 barriers of defects with H were on average 12% lower in r²SCAN, and 7 to 8% in HSE06 and DD-PBE0, while HISS's scattered by 12%. For 24 of bare vacancies, the root mean square difference was 5% in HSE06 and DD-PBE0, 10% in r²SCAN and 14% in HISS. ", "lab_check": "We found no measurement of single hops in a film, or of H⁻'s, so only H⁺'s long-range diffusion was tested. For H⁺ in crystalline In₂O₃, HSE06's diffusivity at 450 °C was 6 times the measured one, within our bar of 30 times, but its activation energy was 44% (0.21 eV) too high, which misses our bar of 25%. In amorphous InGaZnO₄, HSE06's diffusivity (a geometric mean of eight cells) was off from four measured ones by a factor of 12 (from the logarithms' root mean square), within the bar of 30, being about 12 times too low at 100 °C and 19 times too high at 400. Its activation energy was 54% (0.44 eV) over the slope through those four, which misses the bar of 25%, and the other methods' were 46 to 68% over. The search was widened after the first comparison, in which HSE06 had a factor of 14 and 61%. The four are from one study, by way of a later paper's figure, of films rich in H whose ratio we took to be 1:1:1, and don't lie on one line: deuterium's slope up to 200 °C is 0.89 eV, and H's from 300 °C is 1.29. In crystalline ZnO, where we set no bar as measured slopes disagree, HSE06's diffusivity at 300 °C was about 85 times two measured ones, which traps may lower. Models of films' anneals and transistors' drift that were built on like calculations have missed their tests against measurements.", "cell": {"atoms": "In12 Ga60 O108", "side_Å": 12.98, "film's_density_g/cm³": 5.5}, "site": "cell 2, site 98, an O that was chosen at random, apart from its cell's others", "charges": [{"charge": "+1", "start": {"hydrogen_is": "a hydroxyl", "hydrogen": [{"nearest_O_Å": 1.027, "next_O_Å": 1.52, "between_those_O_Å": 2.54, "nearest_O's_metals": "Ga at 1.84 Å (4 O), Ga at 1.89 Å (5 O)", "Bader_charge_e": 0.65}]}, "search": "21 relaxations at neighbouring places, 39 NEBs and 38 saddles", "hops": [{"hop": "the proton moves to another O", "saddles_on_the_way": 1, "H_moves_Å": [0.85], "film's_change": {"furthest_move": "O by 1.15 Å", "move_over_0.5_Å": "4 O and 2 Ga", "bonds_broken": "3 Ga–O", "bonds_made": "4 Ga–O"}, "saddle": {"its_unstable_mode_moves_most": "O", "hydrogen": [{"nearest_O_Å": 1.013, "next_O_Å": 1.61, "between_those_O_Å": 2.61, "nearest_O's_metals": "Ga at 1.92 Å (5 O), In at 2.12 Å (6 O)", "Bader_charge_e": 0.64}], "moving_O's_metals": "Ga at 1.78 Å (4 O), Ga at 1.90 Å (5 O)", "atoms_within_3.5_Å_of_the_moving_O_xyz": "O 0.00 0.00 0.00; Ga 1.13 -0.52 1.27; Ga -1.42 1.25 -0.17; Ga 1.22 2.23 0.45; O -0.10 2.51 -0.82; O -2.61 -0.24 -0.35; O 1.67 1.17 1.94; O -1.36 1.90 1.62; O 2.71 -1.12 0.52; O -0.82 0.79 -2.88; O 1.11 -2.03 -2.17; O 0.54 -1.71 2.63; Ga -2.63 -1.53 0.96; O 0.90 -3.08 0.07; Ga 0.33 -0.68 -3.13; O 2.83 1.58 -0.45; Ga -0.32 -3.00 -1.38; Ga 0.59 2.23 -2.55; O 1.72 0.74 -2.92; O -2.06 -2.73 -0.60", "imaginary_wavenumber_cm⁻¹": 109}, "end": {"hydrogen_is": "a hydroxyl", "hydrogen": [{"nearest_O_Å": 0.985, "next_O_Å": 1.76, "between_those_O_Å": 2.74, "nearest_O's_metals": "Ga at 1.95 Å (5 O), In at 2.12 Å (6 O), In at 2.58 Å (6 O)", "Bader_charge_e": 0.61}]}, "end_over_the_start_eV": {"r²SCAN": 0.28, "HSE06": 0.25, "DD-PBE0": 0.23, "HISS": 0.22, "HSE06, relaxed": 0.26}, "barrier_eV": {"r²SCAN": 0.61, "HSE06": 0.6, "DD-PBE0": 0.58, "HISS": 0.57, "HSE06, relaxed": 0.6}, "barrier's_range_across_methods": {"eV": 0.05, "percent_of_their_mean": 8}, "zero-point_change_eV": 0.02, "rates": {"100 °C": {"prefactor_THz": 2.2, "log10_of_the_rate_per_second": {"r²SCAN": 4.0, "HSE06": 4.3, "DD-PBE0": 4.5, "HISS": 4.7, "HSE06, relaxed": 4.3}, "range_in_decades": 0.6, "H's_rate_over_D's": 0.9}, "250 °C": {"prefactor_THz": 2.7, "log10_of_the_rate_per_second": {"r²SCAN": 6.5, "HSE06": 6.7, "DD-PBE0": 6.9, "HISS": 7.0, "HSE06, relaxed": 6.7}, "range_in_decades": 0.5, "H's_rate_over_D's": 0.9}, "400 °C": {"prefactor_THz": 3.1, "log10_of_the_rate_per_second": {"r²SCAN": 7.9, "HSE06": 8.0, "DD-PBE0": 8.2, "HISS": 8.2, "HSE06, relaxed": 8.0}, "range_in_decades": 0.4, "H's_rate_over_D's": 0.9}}}, {"hop": "the proton moves to another O", "saddles_on_the_way": 4, "at_the_highest": "a rearrangement on the way", "H_moves_Å": [2.75], "film's_change": {"furthest_move": "Ga by 1.94 Å", "move_over_0.5_Å": "3 Ga and 3 O", "bonds_broken": "1 In–O and 4 Ga–O", "bonds_made": "5 Ga–O"}, "saddle": {"its_unstable_mode_moves_most": "Ga", "hydrogen": [{"nearest_O_Å": 0.991, "next_O_Å": 1.58, "between_those_O_Å": 2.5, "nearest_O's_metals": "Ga at 1.85 Å (4 O), Ga at 1.91 Å (5 O)", "Bader_charge_e": 0.63}], "moving_O's_metals": "Ga at 1.85 Å (5 O), In at 2.09 Å (6 O)", "atoms_within_3.5_Å_of_the_moving_O_xyz": "O 0.00 0.00 0.00; Ga 1.20 -0.63 1.27; In -2.03 -0.37 0.30; Ga 1.95 -0.78 -1.55; O 2.71 -0.27 -0.01; O 1.61 1.19 1.97; In -0.01 2.53 1.24; O -0.88 1.27 2.62; O -1.74 -1.98 1.62; O -0.09 0.77 -3.01; O -2.31 -1.01 -1.85; O 1.57 -2.45 1.33; O 1.54 -2.52 -1.40; O 0.48 3.16 -0.70; O -3.04 1.31 -0.61; O 0.63 -0.95 3.18; H 0.80 0.44 -3.32; Ga 0.45 2.43 -2.40", "imaginary_wavenumber_cm⁻¹": 113}, "end": {"hydrogen_is": "a hydroxyl", "hydrogen": [{"nearest_O_Å": 0.977, "next_O_Å": 1.7, "between_those_O_Å": 2.54, "nearest_O's_metals": "Ga at 1.92 Å (5 O), Ga at 2.00 Å (5 O)", "Bader_charge_e": 0.6}]}, "end_over_the_start_eV": {"r²SCAN": 0.96, "HSE06": 0.91, "DD-PBE0": 0.89, "HISS": 0.89, "HSE06, relaxed": 0.92}, "barrier_eV": {"r²SCAN": 1.46, "HSE06": 1.45, "DD-PBE0": 1.44, "HISS": 1.46, "HSE06, relaxed": 1.46}, "barrier's_range_across_methods": {"eV": 0.02, "percent_of_their_mean": 2}, "zero-point_change_eV": 0.03, "rates": {"100 °C": {"prefactor_THz": 3.3, "log10_of_the_rate_per_second": {"r²SCAN": -7.2, "HSE06": -7.0, "DD-PBE0": -6.9, "HISS": -7.2, "HSE06, relaxed": -7.2}, "range_in_decades": 0.3, "H's_rate_over_D's": 0.8}, "250 °C": {"prefactor_THz": 4.8, "log10_of_the_rate_per_second": {"r²SCAN": -1.4, "HSE06": -1.3, "DD-PBE0": -1.2, "HISS": -1.4, "HSE06, relaxed": -1.4}, "range_in_decades": 0.2, "H's_rate_over_D's": 0.9}, "400 °C": {"prefactor_THz": 5.8, "log10_of_the_rate_per_second": {"r²SCAN": 1.8, "HSE06": 1.9, "DD-PBE0": 2.0, "HISS": 1.8, "HSE06, relaxed": 1.9}, "range_in_decades": 0.2, "H's_rate_over_D's": 0.9}}}, {"hop": "the proton moves to another O", "saddles_on_the_way": 1, "at_the_highest": "a rearrangement on the way", "H_moves_Å": [2.82], "film's_change": {"furthest_move": "Ga by 1.24 Å", "move_over_0.5_Å": "2 Ga and 3 O", "bonds_broken": "3 Ga–O", "bonds_made": "4 Ga–O"}, "saddle": {"its_unstable_mode_moves_most": "O", "hydrogen": [{"nearest_O_Å": 0.983, "next_O_Å": 2.09, "between_those_O_Å": 3.01, "nearest_O's_metals": "Ga at 1.88 Å (4 O), Ga at 2.02 Å (5 O), Ga at 2.17 Å (5 O)", "Bader_charge_e": 0.63}], "moving_O's_metals": "Ga at 1.80 Å (4 O), Ga at 1.90 Å (5 O), Ga at 2.32 Å (5 O)", "atoms_within_3.5_Å_of_the_moving_O_xyz": "O 0.00 0.00 0.00; Ga 1.09 -0.67 1.26; Ga -1.47 1.18 -0.17; Ga 1.11 2.00 0.38; O -0.19 2.42 -0.89; O 1.64 1.02 1.91; O -2.77 -0.26 -0.13; O -1.45 1.82 1.61; O 2.65 -1.25 0.47; O 2.70 1.46 -0.53; O -0.87 0.66 -2.93; O 0.50 -1.86 2.60; O 1.08 -2.13 -2.19; Ga -2.59 -1.69 1.06; Ga 0.29 -0.81 -3.18; O 0.85 -3.19 0.05; Ga 0.51 2.10 -2.61; Ga -0.34 -3.11 -1.41; O 1.66 0.60 -2.96; O -2.06 -2.73 -0.54", "imaginary_wavenumber_cm⁻¹": 98}, "end": {"hydrogen_is": "a hydroxyl", "hydrogen": [{"nearest_O_Å": 1.025, "next_O_Å": 1.62, "between_those_O_Å": 2.63, "nearest_O's_metals": "Ga at 1.89 Å (4 O), Ga at 1.94 Å (4 O)", "Bader_charge_e": 0.64}]}, "end_over_the_start_eV": {"r²SCAN": 0.95, "HSE06": 0.96, "DD-PBE0": 0.97, "HISS": 1.01, "HSE06, relaxed": 0.98}, "barrier_eV": {"r²SCAN": 1.72, "HSE06": 1.76, "DD-PBE0": 1.76, "HISS": 1.82, "HSE06, relaxed": 1.77}, "barrier's_range_across_methods": {"eV": 0.1, "percent_of_their_mean": 6}, "zero-point_change_eV": 0.01, "rates": {"100 °C": {"prefactor_THz": 38.0, "log10_of_the_rate_per_second": {"r²SCAN": -9.6, "HSE06": -10.2, "DD-PBE0": -10.1, "HISS": -11.0, "HSE06, relaxed": -10.3}, "range_in_decades": 1.4, "H's_rate_over_D's": 0.8}, "250 °C": {"prefactor_THz": 52.0, "log10_of_the_rate_per_second": {"r²SCAN": -2.8, "HSE06": -3.2, "DD-PBE0": -3.2, "HISS": -3.8, "HSE06, relaxed": -3.3}, "range_in_decades": 1.0, "H's_rate_over_D's": 0.8}, "400 °C": {"prefactor_THz": 63.0, "log10_of_the_rate_per_second": {"r²SCAN": 0.9, "HSE06": 0.6, "DD-PBE0": 0.7, "HISS": 0.2, "HSE06, relaxed": 0.5}, "range_in_decades": 0.8, "H's_rate_over_D's": 0.8}}}]}, {"charge": "−1", "start": {"hydrogen_is": "H on metal", "hydrogen": [{"nearest_O_Å": 2.433, "its_metals": "Ga at 1.53 Å (3 O)", "Bader_charge_e": -0.4}]}, "search": "43 relaxations at neighbouring places, 14 NEBs and 20 saddles", "ionising": "It can give electrons to the conduction band, as it becomes a hydroxyl. In r²SCAN the lowest such way found has its top 2.09 eV over the start. That is only an upper bound, and has no rate, since the band lies well over its true edge at this k-point.", "hops": [{"hop": "H moves among the metals", "saddles_on_the_way": 1, "H_moves_Å": [2.15], "film's_change": {"furthest_move": "O by 1.74 Å", "move_over_0.5_Å": "4 O", "bonds_broken": "1 Ga–O", "bonds_made": "2 Ga–O"}, "saddle": {"its_unstable_mode_moves_most": "O", "hydrogen": [{"nearest_O_Å": 2.437, "its_metals": "Ga at 1.57 Å (4 O)", "Bader_charge_e": -0.4}], "moving_O's_metals": "Ga at 1.81 Å (4 O), Ga at 1.86 Å (5 O)", "atoms_within_3.5_Å_of_the_moving_O_xyz": "O 0.00 0.00 0.00; Ga -1.25 -0.81 1.03; Ga 1.66 -0.84 -0.18; Ga 1.37 1.26 1.49; O 1.64 -0.57 1.89; O 2.66 0.95 0.16; O -2.85 -0.83 0.07; O 0.54 2.80 0.87; O -2.20 1.85 0.96; O 2.34 -0.48 -1.94; O -1.50 -0.08 2.72; O 1.55 -2.73 -0.02; O -0.71 -2.57 1.70; Ga -1.15 3.20 0.32", "imaginary_wavenumber_cm⁻¹": 120}, "end": {"hydrogen_is": "H on metal", "hydrogen": [{"nearest_O_Å": 2.275, "its_metals": "Ga at 1.75 Å (4 O), Ga at 1.81 Å (4 O)", "Bader_charge_e": -0.48}]}, "end_over_the_start_eV": {"r²SCAN": 0.73, "HSE06": 0.85, "DD-PBE0": 0.94, "HISS": 1.23, "HSE06, relaxed": 0.86}, "barrier_eV": {"r²SCAN": 1.0, "HSE06": 1.12, "DD-PBE0": 1.21, "HISS": 1.45, "HSE06, relaxed": 1.12}, "barrier's_range_across_methods": {"eV": 0.45, "percent_of_their_mean": 38}, "zero-point_change_eV": -0.08, "rates": {"100 °C": {"prefactor_THz": 10.0, "log10_of_the_rate_per_second": {"r²SCAN": -0.5, "HSE06": -2.1, "DD-PBE0": -3.3, "HISS": -6.5, "HSE06, relaxed": -2.2}, "range_in_decades": 6.1, "H's_rate_over_D's": 1.1}, "250 °C": {"prefactor_THz": 6.2, "log10_of_the_rate_per_second": {"r²SCAN": 3.2, "HSE06": 2.0, "DD-PBE0": 1.2, "HISS": -1.2, "HSE06, relaxed": 2.0}, "range_in_decades": 4.3, "H's_rate_over_D's": 1.1}, "400 °C": {"prefactor_THz": 4.8, "log10_of_the_rate_per_second": {"r²SCAN": 5.2, "HSE06": 4.3, "DD-PBE0": 3.7, "HISS": 1.8, "HSE06, relaxed": 4.3}, "range_in_decades": 3.4, "H's_rate_over_D's": 1.0}}}]}], "note_on_the_runs": "A run of rough relaxations has up to four, with the time of all and the steps of the longest.", "run_times": ["rough r²SCAN relaxations of a search, in our DFT code, 18 runs (181 atoms): 180 to 1,918 s each on 4 vCPUs (AMD EPYC, Intel Xeon).", "rough r²SCAN bands, with their saddles and descents, in our DFT code, 53 runs (181 atoms): 244 to 4,998 s each on 8 vCPUs (AMD EPYC, Intel Xeon).", "r²SCAN saddle search and single point, in our DFT code, 5 runs (181 atoms): 184 to 1,455 s each on 8 vCPUs (AMD EPYC, Intel Xeon).", "single points in HSE06, DD-PBE0, HISS, with the search for lower states, in our DFT code, 8 runs (181 atoms): 42 to 61 s each on one H100.", "HSE06 saddle search and single point, in our DFT code, 4 runs (181 atoms): 28 to 58 s each on one H100.", "r²SCAN relaxation and single point, in our DFT code, 4 runs (181 atoms): 169 to 438 s each on 8 vCPUs (AMD EPYC, Intel Xeon).", "HSE06 relaxation and single point, in our DFT code, 4 runs (181 atoms): 22 to 30 s each on one H100.", "the whole cell's rough r²SCAN force constants, by finite differences, in our DFT code, 7 runs (181 atoms): 199 to 291 s each on one H100.", "single points in r²SCAN, HSE06, DD-PBE0, HISS, with the search for lower states, in our DFT code, 2 runs (181 atoms): 43 to 54 s each on one H100."]}